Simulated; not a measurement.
{"kind": "the pinning of a ferroelectric domain wall by a point defect", "material": "PbTiO₃", "phase": "the tetragonal perovskite (P4mm), whose non-polar parent is cubic", "condition": "on its own relaxed lattice", "wall": "head-to-tail 90° wall on (101)", "defect": "F in place of O, with a charge of +1", "site": "at (0, 0.5, 0.5) of the non-polar parent's cell", "method": "Plane-wave PAW DFT at 0 K, with no applied field and no zero-point energy, in our DFT code, whose builds are named with the runs below. The main method is r²SCAN+rVV10, on whose forces the structures were relaxed. The periodic cell has 260 sites and two walls, and is 37 Å long. Its vectors are held at the clean cell's for each place. The defect repeats every 9.6 Å along the wall, one to 89 Å², and every energy is for that area. A uniform background balances its charge, with no correction. Its images make a charged sheet, whose field can attract a wall that is more polarisable than a domain. One wall was put at 7 places, 1.4 Å apart. At each, the defect began on its own site, wherever the switching had carried that, and its diffusion wasn't searched. Deep in a domain the defect lies 11.3 Å or more from either wall. Each time DFT relaxed it, the learned potential PET-MAD then relaxed 11 shaken copies, and DFT tried the lowest other forms that it found, and those from the wall's other places, if any. These walls slide easily, so each was held in place by one weighted sum of the polar shifts about it, with steps that PET-MAD proposed, and the barriers are read from those seven energies, which makes them lower bounds. At the lowest place the wall was then let go. The values in r²SCAN, PBEsol, LDA and HSE06 are single points on the main method's structures, which tend to agree better than separate relaxations would. In one test such points' barriers in the LDA and HSE06 changed by 15 mJ/m² with the cell's length, which is more than this wall's whole barrier, so those aren't given. Our DFT code's energies are on a shifted 2×2×1 k-mesh, at a cutoff of 540 eV (510 in HSE06). Its search for lower electronic states was on for each of those points, which were closed shells, without spin.", "numerical_checks": "For 55 cases in AlN, GaN and ZnO, a cell of 1.5 or 2 times the area, with longer columns, changed 54 bindings by 0.012 eV on average (7% of their mean size, and 0.15 eV at most, though some under 0.04 eV rose by half or more), and one by 0.22 eV, or 46% (GaN's N vacancy with a charge of +3, which took another form in the wider cell). But the barrier through the defect, less the clean wall's, fell in 46 of the 47 that have one, on average by about 100% of its mean size, and in nine enough to change its sign. For three defects in PbTiO₃, at 2.25 times the area, those two changes were 27% and 87%. For six at HfO₂'s Pbca wall, at twice the area, they were 7% and 104%, and for a charged vacancy the second changed sign. At another of HfO₂'s (010) walls three bindings fell by 8 to 38%, most for a charged vacancy that had held the wall partway through a step. So barriers, and such bindings, hold only for the cell that is named. Other walls of fluorites, and the niobates, hadn't been compared so. In 16 cases VASP's bindings on the same structures differed by 4% on average. Three times as many shaken copies changed none of 15 defects in AlN, HfO₂ and PbTiO₃ by over 1 meV, but shakes can miss a lower form altogether. Only fluorites can have had such starts, and the method says if they did. ", "series": ["The head-to-tail 90° wall on (101), in PbTiO₃, on its own relaxed lattice, with a defect at (0, 0.5, 0.5) of the non-polar parent's cell, in a supercell of 260 sites, changing the defect"], "lab_check": "No measured barrier or binding energy was found, nor any directly measured wall energy, so those are unchecked. The check on walls' widths was missed. In the main method PbTiO₃'s 90° wall has a width 2ξ of 3.5 Å, against 10 to 15 Å imaged at room temperature (65 to 77% less), and its energy of 70 mJ/m² is 40% above an estimate from those images (both as quoted in arXiv:cond-mat/0109257). Its 180° wall on SrTiO₃'s lattice goes from −90% to +90% in 1.4 cells, against 2 to 3 (arXiv:2209.01912). BaTiO₃'s 90° wall couldn't be compared, since its unstrained tetragonal phase is unstable at 0 K. PbTiO₃'s c/a is 1.086 in the main method and 1.167 in plain r²SCAN, against 1.064 at room temperature (2 and 10% more; doi:10.1107/S2052520616005114). Fe paired with an oxygen vacancy pins walls more than Nb does, as the hardening of PZT suggests (PMC5458888).", "doubts": ["Some of these results are doubtful; see the notes after them."], "frame": "The wall lies in the xy plane, with the domain A above it and B below, and a step moves it upwards, so that B grows. From the non-polar parent, A's cations are shifted against its anions towards +x, and B's towards −x, and at a 90° wall both towards +z as well. A row is a line of atoms along x.", "meanings": "The binding energy is how far the lowest of the wall's places lies below the defect deep in the domain that it prefers. It's about zero or negative for a defect that repels the wall. The highest climb is the largest rise from any place to a later one as the wall passes, where steps beyond those calculated are taken to have the clean barrier.", "binding_energy_eV": {"r²SCAN+rVV10": 0.032, "r²SCAN": 0.035, "PBEsol": 0.029, "LDA": 0.038, "HSE06": 0.045}, "energy_deep_in_B_less_that_deep_in_A_eV": {"r²SCAN+rVV10": -0.012, "r²SCAN": -0.01, "PBEsol": -0.031, "LDA": -0.058, "HSE06": -0.01}, "clean_wall's_barrier_eV": {"r²SCAN+rVV10": 0.043, "r²SCAN": 0.047, "PBEsol": 0.047}, "highest_climb_to_pass_the_defect_upwards_and_downwards_eV": {"r²SCAN+rVV10": [0.075, 0.092], "r²SCAN": [0.082, 0.097], "PBEsol": [0.076, 0.107]}, "as_the_wall_passes": {"states": ["defect deep in A", "wall 2.8 Å below the defect", "wall 1.5 Å below the defect", "wall 0.0 Å below the defect", "wall 1.3 Å above the defect", "wall 2.8 Å above the defect", "wall 4.1 Å above the defect", "wall 5.6 Å above the defect", "defect deep in B"], "energies_eV": {"r²SCAN+rVV10": [0.0, 0.033, 0.048, 0.036, 0.022, -0.036, -0.012, -0.044, -0.012], "r²SCAN": [0.0, 0.039, 0.052, 0.042, 0.028, -0.038, -0.01, -0.045, -0.01], "PBEsol": [0.0, 0.037, 0.047, 0.04, 0.027, -0.048, -0.021, -0.06, -0.031], "LDA": [0.0, 0.059, 0.059, -0.083, -0.096], "HSE06": [0.0, 0.078, -0.05, -0.055, -0.01]}}, "in_r²SCAN+rVV10": {"clean_wall_energy_mJ_per_m2": 69, "single_domain": {"lattice_Å": {"a": 3.875, "c": 4.21}, "change_of_polarisation_as_the_wall_passes_by_Berry_phases_µC_per_cm2": 142.2}, "deep_in_A": {"F in place of O": {"distances_to_the_nearest_counter_ions_Å": [2.08, 2.11, 2.66, 2.66, 3.23, 3.23], "Bader_charge": -0.81}, "furthest_move_of_a_host_atom": "Ti, by 0.16 Å"}, "deep_in_B": {"F in place of O": {"distances_to_the_nearest_counter_ions_Å": [1.98, 2.62, 2.81, 2.81, 2.86, 2.86], "Bader_charge": -0.8}, "furthest_move_of_a_host_atom": "Ti, by 0.37 Å"}, "at_the_lowest_of_the_wall's_places": {"F in place of O": {"distances_to_the_nearest_counter_ions_Å": [1.98, 2.62, 2.81, 2.81, 2.86, 2.86], "Bader_charge": -0.8}, "furthest_move_of_a_host_atom": "Ti, by 0.36 Å"}}, "from_the_last_filled_level_to_the_first_empty_one_on_the_k-mesh_deep_in_A_deep_in_B_and_at_the_lowest_place_eV": {"r²SCAN+rVV10": [2.31, 2.29, 2.33], "HSE06": [3.21, 3.18, 3.23], "with_the_walls_and_no_defect": {"r²SCAN+rVV10": 2.36, "HSE06": 3.27}}, "structure_in_r²SCAN+rVV10": {"about": "The atoms within 3.9 Å of the defect at the lowest of the wall's places, in Å from it.", "atoms": ["F 0.000 0.000 0.000", "Ti 1.482 0.000 -1.319", "Ti -1.909 0.000 1.796", "O 1.489 1.932 -1.375", "O 1.489 -1.932 -1.375", "O 2.800 0.000 0.047", "O 0.185 0.000 -2.797", "Pb -1.762 1.947 -1.007", "Pb -1.762 -1.947 -1.007", "Pb 0.887 1.951 1.893", "Pb 0.887 -1.951 1.893", "O -2.898 0.000 0.061", "O -0.312 0.000 2.891", "O -1.618 1.920 1.474", "O -1.618 -1.920 1.474", "O 2.531 0.000 2.922", "O -2.700 0.000 -2.787", "O -0.067 3.882 0.056", "O -0.067 -3.882 0.056"]}, "notes_on_the_results": {"doubts": ["The potential steps by 0.14 V at the wall, and the periodic cell distorts that, which can move this charged defect's energies by about 0.07 eV."]}, "run_times": ["r²SCAN+rVV10 relaxation of the unit cell in our DFT code, with starts or steps proposed by the learned potential PET-MAD, and its Berry phases (5 atoms): 31 s on 8 vCPUs (AMD EPYC).", "r²SCAN+rVV10 relaxations and elastic bands of a clean wall in our DFT code, with starts or steps proposed by the learned potential PET-MAD (65 atoms): 1,743 s on 8 vCPUs (AMD EPYC).", "r²SCAN+rVV10 single points in our DFT code, with a search for lower electronic states (65 atoms): 338 s on 8 vCPUs (AMD EPYC).", "r²SCAN+rVV10 relaxations of the clean wall in the defect's cell, in our DFT code, with starts or steps proposed by the learned potential PET-MAD (260 atoms): 1,475 s on 32 vCPUs (AMD EPYC).", "r²SCAN+rVV10 relaxations of the defect with the wall at one place, in our DFT code, with starts or steps proposed by the learned potential PET-MAD, 10 runs (260 atoms): 276 to 3,824 s each on 16 vCPUs (AMD EPYC, Intel Xeon).", "r²SCAN+rVV10 relaxations in our DFT code, where the defect's forms at the wall's places differed, from each other's (260 atoms): 821 s on 16 vCPUs (Intel Xeon).", "r²SCAN+rVV10 single points in our DFT code, with a search for lower electronic states, 2 runs (260 atoms): 1,454 to 11,291 s each on 16 vCPUs (AMD EPYC, Intel Xeon).", "r²SCAN single points in our DFT code, with a search for lower electronic states, 2 runs (260 atoms): 1,357 to 3,472 s each on 16 vCPUs (AMD EPYC, Intel Xeon).", "PBEsol single points in our DFT code, with a search for lower electronic states, 2 runs (260 atoms): 357 to 2,838 s each on 16 vCPUs (AMD EPYC, Intel Xeon).", "LDA single points in our DFT code, with a search for lower electronic states, 2 runs (260 atoms): 306 to 1,076 s each on 16 vCPUs (AMD EPYC, Intel Xeon).", "HSE06 single points in our DFT code, with a search for lower electronic states (260 atoms): 188 s on one H200.", "HSE06 single points in our DFT code, with a search for lower electronic states (260 atoms): 10,981 s on 32 vCPUs (Intel Xeon)."]}